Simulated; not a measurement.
{"formula": "TiZnInGa", "space_group": "Pmmm", "property": "Bader charges", "method": {"name": "r²SCAN, with Bader's analysis of the density", "program": "our DFT code", "known_error": "In our tests on over 100 crystals, our DFT code's and VASP's mean charges of an element differed by 0.01 e in the median, and by about 0.3 e at most, in perchlorates, where our DFT code's match a calculation with all the electrons."}, "notes": ["A Bader charge is not an oxidation state: in a salt it's usually smaller, and in an alloy it also counts how the atoms share the space.", "Our own script averages the atoms' charges, and gives any maximum of the density on a bond between two like atoms of a non-metal or metalloid to those atoms.", "Electrons between the atoms, as in an electride, count as an atom's unless the density has a maximum there."], "values": {"mean_charges_e": {"Ti": 1.15, "Zn": -0.31, "In": -0.29, "Ga": -0.55}, "mean_basin_volumes_Å3": {"Ti": 11.9, "Zn": 16.1, "In": 20.3, "Ga": 18.6}}, "structure": {"cell": {"a": 4.011, "b": 4.023, "c": 4.143}, "sites": [["Ti", "1a", 0, 0, 0], ["Zn", "1g", 0, 0.5, 0.5], ["In", "1d", 0.5, 0, 0.5], ["Ga", "1f", 0.5, 0.5, 0]], "relaxed_in": "r²SCAN", "starting_structure": "a calculated one from the Alexandria database"}, "ground_state": {"method": "r²SCAN", "program": "our DFT code", "energy_above_hull_meV_per_atom": 86, "magnetic_order": "none"}, "run_times": {"this_property": ["Our DFT code, r²SCAN single point with Bader charges (4 atoms, 3,168 k-points): 34 s on 4 vCPUs (AMD EPYC)."]}}